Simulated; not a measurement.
{"property": "core-level binding energies and their shifts (XPS)", "surface": "bare W(110)", "species": "SiH3Cl (chlorosilane), after a reaction on the surface. It is split into SiH3 (bonded to the surface's W) and Cl (bonded to the surface's W). Within the adsorbate 1 Si–Cl bond opened.", "structure_from": "r²SCAN+rVV10 in our DFT code relaxed it, after a search with a learned potential. That search was for the whole adsorbate and met this product on the way, so other products may lie lower, and the barrier to it wasn't calculated. In that functional it lies at -3.88 eV from the clean slab and the free adsorbate.", "series": ["Core levels of the products of the adsorption of the chlorosilanes on bare W(110), changing the number of Cl", "Core levels of the products of the adsorption of SiH3Cl on the close-packed faces of bare metals, changing the metal", "Core levels of the products of the adsorption of SiH3Cl on the metals, nitrides and oxides that meet in selective deposition, changing the surface"], "slab": "The slab was cut from the bulk crystal, with 4 atomic layers. The lowest 2 are held at the bulk's places. Here its cell has 64 W, Si, 3 H and Cl in all, on 1.13 nm², which makes 0.88 of the added species per nm².", "definition": "A binding energy is the energy that takes one electron out of that atom's core shell, with the other electrons relaxed and the nuclei held, as in the main line of an X-ray photoelectron spectrum (XPS). It counts from the Fermi level. For a shift from a gas, the clean face's work function is added. A shift is this line less the other, so that a positive one is a higher binding energy. Its initial-state part is the change in the depth of the shell's Kohn–Sham level without a hole, and its final-state part is the rest, which is negative where the hole is better screened. Satellites, multiplets and vibrations are left out.", "method": "Plane-wave PAW DFT in VASP 6.6.1, in r²SCAN, RPBE and PBEsol, all on that one structure, with a cutoff of 450 eV, real-space projectors, Gaussian smearing of 0.15 eV, a Γ-centred 3×3 mesh, and the Coulomb kernel cut off across the vacuum. The PAW files are W_sv_GW, Si_GW, H and Cl_GW. Each energy is the difference of two self-consistent total energies, with and without the hole (ΔSCF). The hole is spherical and has no spin, and the rest of the core is frozen. The runs have no spin. The electron goes to the Fermi level. Our own classical correction, for a charge and its mirror image with the calculated dipole, takes out the repulsion of the hole's periodic images. Charges are Bader's, from critic2, and count the hole's own. They're only a rough guide to a shift, since a hole makes its atom's basin swell, and the border between two atoms of one element moves easily. So a species' gain of Bader electrons overstates what the hole draws from the slab, most of all where its atom is bonded to the surface. A bond here is a distance within about 0.4 Å of the sum of two covalent radii. For H that is 0.3 Å, but one of the species' that bridges to the surface stays bonded until it's about a fifth further off than in the free molecule.", "scale": "The calculation gives only differences, so each functional is made to match one measured line of each element, which no shift depends on: Si 2p3/2 at 107.1 eV in SiH4 gas (our estimate from the 107.3 eV that Ozaki et al., 2016 give for Si 2p, which we take for the doublet's centre); Cl 2p3/2 at 207.39 eV in HCl gas (as given by Beach, 1985); W 4f7/2 at 31.4 eV from the Fermi level in tungsten (as given by the X-Ray Data Booklet).", "known_errors": "Our lab check was on faces of metals, clean and with atoms or small molecules. r²SCAN missed 19 measured shifts of the substrate's own top atoms by 0.07 eV on average, or 20% of their mean size (RPBE by 0.06 eV and PBEsol by 0.06 eV), and by 0.1 at most, and had the right sign in 15 of the 15 of 0.2 eV or more. It missed 34 binding energies by 0.20 eV on average, or 0.05% (RPBE by 0.26 eV and PBEsol by 0.27 eV), and by 0.7 at most. In a change of those from one species or surface to another it missed by 0.29 eV, or 23% of the changes' mean size. That met our own marks. It had no case like this one, with such a species on this sort of substrate, so these values' errors may be larger. On the molecules by which we chose the PAW files, r²SCAN's shifts differed on average from those of all-electron PySCF, whose whole core relaxes, by 0.18 eV for Si (7%; 6 molecules; 0.11 eV in the final-state part alone), 0.09 eV for Cl (3%; 7 molecules; 0.03 eV in the final-state part alone) and 0.07 eV for W (1%; 4 molecules; 0.03 eV in the final-state part alone). In tests on Al, Cu or Ru, a line moved by 0.02 eV on average and 0.07 at most with the holes twice as far apart, at the same coverage (6 holes, in PBEsol); by 0.01 eV on average and 0.02 at most with a finer k-mesh (6 holes, in PBEsol); by 0.04 eV on average and 0.14 at most with a cutoff of 600 eV and exact projectors (6 holes, in r²SCAN). At the top of a tall species the holes' distance moved one by 0.11 eV. No thicker slab of a metal was tested. No shift of a surface species from a free molecule was checked against measurements, and such a one also has the error of the face's vacuum level. The lines are for this coverage, and include the field of the species in the other cells. In three PBEsol tests outside metals, a quarter of the coverage moved a line by 0.14 to 0.37 eV, or 14 to 27% of the species' change to the vacuum level. A line also depends on its structure: bonds 0.02 Å shorter moved one molecule's Hf 4f by 0.22 eV.", "substrate": {"about": "Its own lines are of a hole in a supercell of 64 atoms of the bulk crystal, at the slab's calculated lattice. The scales' crystals have lattices of their own, so even a pure metal's line can differ a little from the one that sets its scale.", "binding_energy_eV": {"W 4f7/2": {"r²SCAN": 31.39, "RPBE": 31.39, "PBEsol": 31.39}}, "clean_face's_work_function_eV": {"r²SCAN": 4.92, "RPBE": 4.68, "PBEsol": 4.92}, "work_function_with_the_species_in_r²SCAN_eV": 4.64}, "lines": [{"line": "Si 2p3/2", "atom": "Si1", "which_is": "Si in SiH3, bonded to 3 H, and to 3 W of the surface", "atoms_like_it_with_itself": 1, "bond_lengths_ang": {"H": [1.48, 1.68, 1.76], "surface W": [2.49, 2.51, 2.56]}, "height_over_the_clean_face's_outermost_heavy_atom_ang": 1.9, "binding_energy_eV": {"r²SCAN": 99.77, "RPBE": 99.82, "PBEsol": 99.87}, "shifts": [{"from": "free SiH3Cl's Si bonded to 3 H and Cl", "eV": {"r²SCAN": -3.37, "RPBE": -3.46, "PBEsol": -3.21}, "initial-state_part_in_r²SCAN_eV": 0.2, "final-state_part_in_r²SCAN_eV": -3.57}], "in_r²SCAN": {"bader_charge_without_and_with_the_hole_e": [1.24, 0.21], "species'_gain_of_bader_electrons_with_the_hole": 1.17, "correction_for_the_hole's_images_already_included_eV": 0.0}}, {"line": "Cl 2p3/2", "atom": "Cl2", "which_is": "Cl, bonded to 3 W of the surface", "atoms_like_it_with_itself": 1, "bond_lengths_ang": {"surface W": [2.49, 2.51, 2.6]}, "height_over_the_clean_face's_outermost_heavy_atom_ang": 1.9, "binding_energy_eV": {"r²SCAN": 199.61, "RPBE": 199.66, "PBEsol": 199.7}, "shifts": [{"from": "free SiH3Cl's Cl bonded to Si", "eV": {"r²SCAN": -1.74, "RPBE": -1.88, "PBEsol": -1.67}, "initial-state_part_in_r²SCAN_eV": 1.85, "final-state_part_in_r²SCAN_eV": -3.59}], "in_r²SCAN": {"bader_charge_without_and_with_the_hole_e": [-0.63, -0.13], "species'_gain_of_bader_electrons_with_the_hole": 0.57, "correction_for_the_hole's_images_already_included_eV": 0.0}}, {"line": "W 4f7/2", "atom": "W3", "which_is": "surface W bonded to 10 W, and to Si and Cl of the species", "atoms_like_it_with_itself": 1, "bond_lengths_ang": {"W": "2.72 to 3.24", "species Si": [2.51], "species Cl": [2.6]}, "height_over_the_clean_face's_outermost_heavy_atom_ang": 0.1, "binding_energy_eV": {"r²SCAN": 31.22, "RPBE": 31.23, "PBEsol": 31.24}, "shifts": [{"from": "the substrate's own line", "eV": {"r²SCAN": -0.17, "RPBE": -0.16, "PBEsol": -0.15}, "initial-state_part_in_r²SCAN_eV": -0.05, "final-state_part_in_r²SCAN_eV": -0.12}], "in_r²SCAN": {"bader_charge_without_and_with_the_hole_e": [0.13, -0.48], "correction_for_the_hole's_images_already_included_eV": 0.0}}, {"line": "W 4f7/2", "atom": "W4", "which_is": "surface W bonded to H and 10 W, and to Si of the species", "atoms_like_it_with_itself": 2, "bond_lengths_ang": {"H": [1.85], "W": "2.70 to 3.24", "species Si": [2.49]}, "height_over_the_clean_face's_outermost_heavy_atom_ang": 0.0, "binding_energy_eV": {"r²SCAN": 31.05, "RPBE": 31.07, "PBEsol": 31.07}, "shifts": [{"from": "the substrate's own line", "eV": {"r²SCAN": -0.34, "RPBE": -0.32, "PBEsol": -0.32}, "initial-state_part_in_r²SCAN_eV": -0.26, "final-state_part_in_r²SCAN_eV": -0.08}], "in_r²SCAN": {"bader_charge_without_and_with_the_hole_e": [0.13, -0.51], "range_of_the_like_atoms'_initial-state_shifts_from_this_one_eV": [0.0, 0.07], "correction_for_the_hole's_images_already_included_eV": 0.0}}, {"line": "W 4f7/2", "atom": "W5", "which_is": "surface W bonded to 10 W, and to Cl of the species", "atoms_like_it_with_itself": 2, "bond_lengths_ang": {"W": "2.68 to 3.19", "species Cl": [2.49]}, "height_over_the_clean_face's_outermost_heavy_atom_ang": 0.0, "binding_energy_eV": {"r²SCAN": 31.23, "RPBE": 31.25, "PBEsol": 31.26}, "shifts": [{"from": "the substrate's own line", "eV": {"r²SCAN": -0.16, "RPBE": -0.15, "PBEsol": -0.13}, "initial-state_part_in_r²SCAN_eV": -0.01, "final-state_part_in_r²SCAN_eV": -0.15}], "in_r²SCAN": {"bader_charge_without_and_with_the_hole_e": [0.15, -0.42], "range_of_the_like_atoms'_initial-state_shifts_from_this_one_eV": [0.0, 0.05], "correction_for_the_hole's_images_already_included_eV": 0.0}}], "agreement_of_the_functionals": {"shifts_whose_sign_they_agree_on": 5, "shifts_whose_sign_they_disagree_on": 0, "their_mean_span": "0.11 eV, or 9% of the shifts' mean size"}, "clean_face's_top_atoms'_binding_energies_in_r²SCAN_eV": ["W bonded to 10 W, 0.0 Å deep: 31.16", "W bonded to 14 W, 2.2 Å deep: 31.40"], "structure": {"about": "In Å, with z along the outward normal. The atoms with lines are numbered, and the rest of the species and the slab's nearest atoms follow.", "cell_ang": [[10.951, 0.0, 0.0], [-3.65, 10.325, 0.0], [0.0, 0.0, 20.0]], "atoms": ["Si1 0.00 0.00 0.00", "Cl2 1.73 2.86 0.04", "W3 1.36 1.07 -1.82", "W4 -0.52 -1.57 -1.86", "W5 0.35 3.70 -1.86", "H 0.19 0.07 1.47", "H -1.45 1.00 0.03", "H -0.59 -1.58 -0.01", "W -1.47 1.09 -1.80", "W 3.17 3.63 -1.86", "W -0.49 2.36 -4.03", "W 1.32 4.94 -4.03", "W -2.34 3.65 -1.87", "W -0.51 6.25 -1.88", "W -1.43 -2.83 -4.07", "W 2.25 -1.51 -1.85", "W 2.25 2.37 -4.05", "W 0.42 -4.13 -1.89", "W 0.40 -0.22 -4.06", "W -3.27 -1.52 -1.90", "W 4.12 1.02 -1.88", "W -1.42 4.93 -4.05", "W 1.31 -2.80 -4.04", "W 3.13 -0.22 -4.03", "W -2.34 -4.11 -1.91", "W -2.33 -0.24 -4.05", "W 2.22 6.24 -1.89", "W 6.79 1.06 -1.87"]}, "run_times": ["the ground state of a slab in VASP, in PBEsol and then RPBE and then r²SCAN (69 atoms): 5,584 s on 16 vCPUs (AMD EPYC).", "a core hole of a slab in VASP, in PBEsol and then RPBE and then r²SCAN, 5 runs (69 atoms): 5,193 to 11,319 s each on 16 vCPUs (AMD EPYC, Intel Xeon)."]}